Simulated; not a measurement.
{"formula": "Sc3Rh2Ir", "space_group": "P-3m1", "property": "electric field gradients and quadrupole couplings", "method": {"name": "r²SCAN", "program": "dft", "known_error": "These runs use's own PAW data, which differ from the ground state's."}, "notes": ["The gradients are for atoms at rest. Vzz is the tensor's principal value of largest size. A coupling is the size of eQVzz/h, for the isotope's tabulated quadrupole moment Q (Stone, IAEA, INDC(NDS)-0833, 2021). A site's number counts its element's sites in the structure's order.", "Spin–orbit coupling is left out, which can move the gradients at and beside Ir. In our tests it moved some heavy elements' by next to nothing, and Bi's in Bi₂Se₃ by over half."], "caution": "Some of these results are doubtful; see the notes after them.", "structure": {"cell": {"a": 4.543, "c": 11.112}, "sites": [["Sc", "2c", 0, 0, 0.2496], ["Sc", "2d", "1/3", "2/3", 0.0834], ["Sc", "2d", "1/3", "2/3", 0.5837], ["Rh", "1a", 0, 0, 0], ["Rh", "1b", 0, 0, 0.5], ["Rh", "2d", "1/3", "2/3", 0.3342], ["Ir", "2d", "1/3", "2/3", 0.8331]], "relaxed_in": "r²SCAN", "starting_structure": "a calculated one from the Alexandria database"}, "values": {"sites": {"Sc1": {"Vzz_1e21_V_per_m2": 0.45, "asymmetry": 0.0, "isotope": "45Sc", "quadrupole_coupling_size_MHz": 2.41, "highest_NQR_line_MHz": 0.517}, "Sc2": {"Vzz_1e21_V_per_m2": 0.05, "asymmetry": 0.0, "isotope": "45Sc", "quadrupole_coupling_size_MHz": 0.273, "highest_NQR_line_MHz": 0.058}, "Sc3": {"Vzz_1e21_V_per_m2": -0.55, "asymmetry": 0.0, "isotope": "45Sc", "quadrupole_coupling_size_MHz": 2.94, "highest_NQR_line_MHz": 0.63}, "Rh1": {"Vzz_1e21_V_per_m2": 0.02}, "Rh2": {"Vzz_1e21_V_per_m2": -0.25, "asymmetry": 0.0}, "Rh3": {"Vzz_1e21_V_per_m2": 0.16, "asymmetry": 0.0}, "Ir": {"Vzz_1e21_V_per_m2": 0.48, "asymmetry": 0.0, "Vzz_axis": "along c (towards a neighbouring Sc)", "isotope": "191Ir", "quadrupole_coupling_size_MHz": 9.51, "highest_NQR_line_MHz": 4.76}}}, "ground_state": {"method": "r²SCAN", "program": "dft", "energy_above_hull_meV_per_atom": 1, "magnetic_order": "none"}, "notes_on_the_results": {"notes": ["At Ir, a coarser mesh of k-points changes the gradient by 10%.", "By Löwdin's projections in the DFT code, Ir's d orbitals hold 8.15 electrons, and dxy + dx²−y² − (dxz + dyz)/2 − dz² is 0.00, with z along the axis of Vzz. These counts move charge from anions to cations, so they compare only between sites with like neighbours, and to about 0.03 electron. A positive imbalance makes Vzz more positive, but uneven p orbitals, which aren't counted, often outweigh it.", "The gradient at Ir is less sure than the known error says.", "At Sc1, Sc2, Sc3, Rh1, Rh2 and Rh3, a coarser mesh of k-points may change the gradient by up to a quarter, or by 0.04 × 10²¹ V/m² where it is small.", "At Rh1 the asymmetry comes out as 0.00. Only Vzz is given as a value, and it shows only that the gradient is near zero, since in a metal so small a one may be mostly the k-mesh's noise."]}, "run_times": {"this_property": ["r²SCAN single point with electric field gradients (12 atoms, 1,125 k-points): 57 s on 4 vCPUs (Intel Xeon).", "r²SCAN single point with electric field gradients on a coarser k-mesh as a check (12 atoms, 605 k-points): 28 s on 4 vCPUs (Intel Xeon).", "r²SCAN single point (12 atoms, 605 k-points): 41 s on 4 vCPUs (AMD EPYC).", "Together these used 8.4 vCPU-minutes."]}}